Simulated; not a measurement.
{"formula": "SrMgF4", "space_group": "Cmc2_1", "property": "Bader charges", "method": {"name": "r²SCAN, with Bader's analysis of the density", "program": "our DFT code", "known_error": "In our tests on over 100 crystals, our DFT code's and VASP's mean charges of an element differed by 0.01 e in the median, and by about 0.3 e at most, in perchlorates, where our DFT code's match a calculation with all the electrons."}, "notes": ["A Bader charge is not an oxidation state: in a salt it's usually smaller, and in an alloy it also counts how the atoms share the space.", "Our own script averages the atoms' charges, and gives any maximum of the density on a bond between two like atoms of a non-metal or metalloid to those atoms.", "The remaining notes are on the crystal's structure and ground state.", "The gap of a halide in r²SCAN is typically 25 to 35% too narrow, by our tests."], "structure": {"cell": {"a": 3.943, "b": 14.401, "c": 5.61}, "sites": [["Sr", "4a", 0, 0.1578, 0], ["Mg", "4a", 0, 0.4156, 0.0533], ["F", "4a", 0, 0.0844, 0.5745], ["F", "4a", 0, 0.2983, 0.2458], ["F", "4a", 0, 0.3383, 0.7685], ["F", "4a", 0, 0.4658, 0.3891]], "relaxed_in": "r²SCAN", "starting_structure": "a measured one from the Crystallography Open Database"}, "values": {"mean_charges_e": {"Sr": 1.74, "Mg": 1.79, "F": -0.88}, "mean_basin_volumes_Å3": {"Sr": 16.7, "Mg": 4.4, "F": 14.6}}, "ground_state": {"method": "r²SCAN", "program": "our DFT code", "energy_above_hull_meV_per_atom": 18, "magnetic_order": "none"}, "run_times": {"this_property": ["Our DFT code, r²SCAN single point with Bader charges (12 atoms, 240 k-points): 16 s on 4 vCPUs (Intel Xeon)."]}}